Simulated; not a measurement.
{"formula": "C5H4BrCl2CuN", "space_group": "C2/c", "property": "electric field gradients and quadrupole couplings", "method": {"name": "r²SCAN+rVV10", "program": "dft", "known_error": "In our tests on 74 crystals, none a known magnet or with a U, 83 quadrupole couplings lay typically 10% from the measured ones, but small ones can be far off, and in four salts with nearly degenerate d orbitals Fe's Mössbauer splittings were mostly 1.6 to 3 times too large."}, "notes": ["The gradients are for atoms at rest. Vzz is the tensor's principal value of largest size. A coupling is the size of eQVzz/h, for the isotope's tabulated quadrupole moment Q (Stone, IAEA, INDC(NDS)-0833, 2021). A site's number counts its element's sites in the structure's order.", "The gradients are those of the magnetic state, whose order, uneven filling of the orbitals or slight distortion can give a site a gradient or an asymmetry that the structure's symmetry forbids. Where it makes a site's atoms differ, the largest is given. An NQR line leaves out the hyperfine field of that order, which would split it.", "Our tests had no ²H, and no ¹⁴N in a molecule. Where water or a CH₃, NH₃ or NH₄ group turns, a measured coupling is an average, and can be far smaller.", "The remaining notes are on the crystal's structure and ground state.", "r²SCAN binds monovalent Cu in halides too weakly against divalent Cu and the metal, by 0.3 to 0.5 eV for each Cu atom in our tests against measurement. So it makes the real CuCl, CuBr and CuI unstable, and halides with less Cu too stable.", "Without a U, the gap in r²SCAN+rVV10 of a compound with moments on an open d shell can be several times too narrow.", "r²SCAN+rVV10 can choose the wrong magnetic order, or give one to a crystal that really has none."], "caution": "Some of these results are doubtful; see the notes after them.", "values": {"sites": {"N": {"Vzz_1e21_V_per_m2": -5.19, "asymmetry": 0.19, "isotope": "14N", "quadrupole_coupling_size_MHz": 2.57, "highest_NQR_line_MHz": 2.05}, "H1": {"Vzz_1e21_V_per_m2": 2.71, "asymmetry": 0.08, "isotope": "2H", "quadrupole_coupling_size_MHz": 0.187, "highest_NQR_line_MHz": 0.144}, "H2": {"Vzz_1e21_V_per_m2": 2.83, "asymmetry": 0.06, "isotope": "2H", "quadrupole_coupling_size_MHz": 0.196, "highest_NQR_line_MHz": 0.15}, "H3": {"Vzz_1e21_V_per_m2": 2.79, "asymmetry": 0.03, "isotope": "2H", "quadrupole_coupling_size_MHz": 0.193, "highest_NQR_line_MHz": 0.146}, "H4": {"Vzz_1e21_V_per_m2": 2.79, "asymmetry": 0.05, "isotope": "2H", "quadrupole_coupling_size_MHz": 0.193, "highest_NQR_line_MHz": 0.147}, "Cu": {"Vzz_1e21_V_per_m2": -13.5, "asymmetry": 0.05, "Vzz_axis": "at 84° to its shortest bond (to N)", "isotope": "63Cu", "quadrupole_coupling_size_MHz": 71.8, "highest_NQR_line_MHz": 35.9}, "C1": {"Vzz_1e21_V_per_m2": -3.35, "asymmetry": 0.86}, "C2": {"Vzz_1e21_V_per_m2": 3.07, "asymmetry": 0.09}, "C3": {"Vzz_1e21_V_per_m2": -2.46, "asymmetry": 0.41}, "C4": {"Vzz_1e21_V_per_m2": 4.18, "asymmetry": 0.1}, "C5": {"Vzz_1e21_V_per_m2": 2.68, "asymmetry": 0.42}, "Br": {"Vzz_1e21_V_per_m2": 76.0, "asymmetry": 0.12, "isotope": "79Br", "quadrupole_coupling_size_MHz": 567, "highest_NQR_line_MHz": 284}, "Cl1": {"Vzz_1e21_V_per_m2": -11.4, "asymmetry": 0.58, "isotope": "35Cl", "quadrupole_coupling_size_MHz": 22.5, "highest_NQR_line_MHz": 11.8}, "Cl2": {"Vzz_1e21_V_per_m2": -11.0, "asymmetry": 0.8, "isotope": "35Cl", "quadrupole_coupling_size_MHz": 21.8, "highest_NQR_line_MHz": 12.0}, "Cl3": {"Vzz_1e21_V_per_m2": 12.5, "asymmetry": 0.56, "isotope": "35Cl", "quadrupole_coupling_size_MHz": 24.8, "highest_NQR_line_MHz": 13.0}}}, "structure": {"cell": {"a": 15.615, "b": 9.003, "c": 11.999, "beta": 102.51}, "sites": [["N", "8f", 0.1045, 0.248, 0.0682], ["H", "8f", -0.0033, 0.2037, 0.9403], ["H", "8f", 0.0676, -0.01, 0.8618], ["H", "8f", 0.2238, 0.0722, 0.4523], ["H", "8f", 0.199, 0.4216, 0.8817], ["Cu", "8f", 0.0438, 0.4149, 0.1303], ["C", "8f", 0.0632, 0.1691, 0.9772], ["C", "8f", 0.1033, 0.0521, 0.9344], ["C", "8f", 0.1866, 0.2117, 0.1174], ["C", "8f", 0.1896, 0.0169, 0.985], ["C", "8f", 0.2331, 0.0994, 0.0779], ["Br", "8f", 0.2398, 0.3204, 0.2485], ["Cl", "4e", 0, 0.2432, 0.25], ["Cl", "4e", 0, 0.5867, 0.25], ["Cl", "8f", 0.1006, 0.413, 0.528]], "relaxed_in": "r²SCAN+rVV10", "starting_structure": "a measured one from the Crystallography Open Database"}, "ground_state": {"method": "r²SCAN+rVV10", "program": "dft", "energy_above_hull_meV_per_atom": 272, "magnetic_order": "antiferromagnetic"}, "notes_on_the_results": {"notes": ["Among the atoms of Cu, Vzz lies along 2 different directions.", "By Löwdin's projections, Cu's d orbitals hold 9.40 electrons, and dxy + dx²−y² − (dxz + dyz)/2 − dz² is −0.54, with z along the axis of Vzz. These counts move charge from anions to cations, so they compare only between sites with like neighbours, and to about 0.03 electron. A positive imbalance makes Vzz more positive, but uneven p orbitals, which aren't counted, often outweigh it.", "Where the asymmetry is near 1, Vzz's sign and axis say little."]}, "run_times": {"this_property": ["r²SCAN+rVV10 single point with electric field gradients (56 atoms, 48 k-points, spin-polarised): 2.2 min on 16 vCPUs (AMD EPYC).", "r²SCAN+rVV10 single point (56 atoms, 48 k-points, spin-polarised): 2.6 min on 16 vCPUs (AMD EPYC).", "Together these used 77 vCPU-minutes."]}}